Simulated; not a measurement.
{"formula": "KFeIrO6", "space_group": "C2", "property": "magnetocrystalline anisotropy and orbital moments", "method": {"name": "r²SCAN with spin–orbit coupling, in the projected form, by second variation, and then self-consistently", "program": "dft", "known_error": "Our tests hardly cover such a crystal, and so don't give its error. r²SCAN has no unique form for spins that can tilt. On 60 random magnets with small cells, in the DFT code but with older PAW data and coarser k-meshes, the spin–orbit part in its multicollinear form, which we trust less, differed from the projected form's by a median of 21%, and had the other sign for 6."}, "notes": ["These values belong to the calculated collinear order, which may well not be the real one, and another order would have others.", "With 4d and 5d ions we have set three insulators against measurements, whose sizes are uncertain by a factor of two or three. For SrRu₂O₆ and NaOsO₃ r²SCAN gave the measured easy axis, but a smaller size, by up to about five times, or fifteen with canting left out. For (NH₄)₂ReF₆, with rubidium standing in for its ammonium, it gave about twice the size that a powder's susceptibility suggests, and the other sign.", "An element's sites are numbered as they come in the structure.", "The remaining notes are on the crystal's structure and ground state.", "The magnetic orders were compared without spin–orbit coupling, which is strong on Ir, and can change which is lowest.", "r²SCAN+U can choose the wrong magnetic order, or give one to a crystal that really has none."], "caution": "Some of these results are doubtful; see the notes after them.", "structure": {"cell": {"a": 5.319, "b": 8.621, "c": 5.859, "beta": 92.79}, "sites": [["K", "2a", 0, 0, 0], ["Fe", "2b", 0, 0.6808, 0.5], ["Ir", "2b", 0, 0.3378, 0.5], ["O", "4c", 0.1061, 0.5177, 0.6805], ["O", "4c", 0.184, 0.2187, 0.6977], ["O", "4c", 0.1958, 0.8222, 0.6684]], "relaxed_in": "r²SCAN+U (U = 2.5 eV on Fe)", "starting_structure": "a calculated one from the Alexandria database"}, "values": {"anisotropy_constant_MJ_per_m3": 1.2, "anisotropy_energy_meV_per_magnetic_atom": 0.5, "easy_axis": "[104]", "hard_axis": "[1 0 −0.16]", "direction_is_clear_of_the_known_error": null, "orbital_moments_μB": {"spins along [104]": {"Fe": -0.01, "Ir": -0.076, "O1": 0.012, "O3": 0.016, "O2": -0.013}, "spins along b": {"Fe": 0.001, "Ir": -0.063, "O1": -0.003, "O3": 0.011, "O2": 0.009}}}, "ground_state": {"method": "r²SCAN+U", "program": "dft", "energy_above_hull_meV_per_atom": 107, "magnetic_order": "antiferromagnetic", "kind_of_order_is_decided_in_this_method": false}, "notes_on_the_results": {"notes": ["In the calculated order, spins are opposed in all of the Fe–Ir pairs at 2.96 Å and in all at 2.98 Å. The real crystal's pattern can be another.", "These values may be far off, even in sign, since it is an insulator whose Fe has 4 of one spin's d orbitals, and none of the other's, over 80% full.", "Spin–orbit coupling is added to the collinear state by second variation, and then self-consistently. In r²SCAN the spin moments within atomic spheres are Fe ±2.86, Ir ±0.56, O1 ±0.05, O2 ±0.04 μB. This calculation leaves out the U, so its moments and gap differ from the ground state's. The magnetic atoms are taken to be those of Fe and Ir. Without spin–orbit coupling, and on a rough k-mesh, the gap is about 0.6 eV. With the coupling, the narrowest in the self-consistent runs is 0.36 eV.", "The easiest direction comes out as [104]. Spins along b cost 0.50 meV per magnetic atom more, and along [1 0 −0.16], the hardest, 11.10. The barrier between the first two is K = 1.20 MJ/m³, to within about 0.06 from the k-points and their smearing.", "In meV per magnetic atom, the energy along b less that along [104] is made of +0.56 from spin–orbit coupling in second variation, −0.06 from making it self-consistent and +0.00 from the dipolar fields between the atoms (without a sample's shape). Half the change in each element's spin–orbit energy is K +0.00, Fe +0.06, Ir +0.77, O −0.02. That splits what two elements cause together equally between them, and would add up to the first part if second order were exact. Here the shares add up to +0.80, which is far from it, so they are at best a rough guide to which element causes the anisotropy.", "Orbital moments are means over a site's atoms, projected on orthogonalised (Löwdin) atomic orbitals, in second variation, and positive where parallel to the atom's spin.", "The dipolar part is summed over the spin density of the run without spin–orbit coupling. It leaves out each atom's field on itself, taking an atom to be all the points that lie nearest to it. With touching spheres as the atoms, it would be +0.01 meV per magnetic atom, in place of +0.00.", "In its projected form, r²SCAN sees the spin density only along the direction that is being tested, so a tilt of the spins away from that direction has no exchange field.", "The finest k-mesh has 600 points, with a smearing of 0.05 eV. The directions are compared by their free energies at that smearing. The PAW data and the cutoff, of 627 eV, are the defaults of the DFT code.", "The anisotropy is for 0 K, and includes the dipolar energy. We haven't tested the orbital moments against measurements. The anisotropy belongs to the distorted crystal, and can be quite different in space group P312, with which the relaxation began.", "The remaining notes are on the crystal's structure and ground state.", "The crystal's relaxation began in space group P312 with 9 atoms in the primitive cell, and didn't keep that symmetry.", "The magnetic order is undecided, since the lowest states are too close to rank with confidence.", "The crystal has moments on Ir, which has no U, and in our tests on such compounds the gap in r²SCAN+U was typically a third of HSE06's.", "The ground state's gap with spin–orbit coupling isn't given."]}, "run_times": {"this_property": ["r²SCAN single point (18 atoms, 75 k-points, spin-polarised): 16 s on 16 vCPUs (Intel Xeon).", "NumPy and SciPy, dipolar sum over the spin density: 6 s on 16 vCPUs (Intel Xeon).", "r²SCAN single point with force-theorem magnetic anisotropy, continued from the converged state (18 atoms, 75 k-points, 600-point k-mesh for the non-self-consistent bands, spin-polarised): 2.1 min on 16 vCPUs (Intel Xeon).", "r²SCAN+SOC single point, 4 runs (18 atoms, 600 k-points, non-collinear): 3.7 to 4.8 min each on 16 vCPUs (Intel Xeon), summing to 17 min.", "Together these used 5.1 vCPU-hours."]}}